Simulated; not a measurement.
{"formula": "ScZrCS", "space_group": "P6_3mc", "property": "Bader charges", "method": {"name": "r²SCAN, with Bader's analysis of the density", "program": "our DFT code", "known_error": "In our tests on over 100 crystals, our DFT code's and VASP's mean charges of an element differed by 0.01 e in the median, and by about 0.3 e at most, in perchlorates, where our DFT code's match a calculation with all the electrons."}, "notes": ["A Bader charge is not an oxidation state: in a salt it's usually smaller, and in an alloy it also counts how the atoms share the space.", "Our own script averages the atoms' charges, and gives any maximum of the density on a bond between two like atoms of a non-metal or metalloid to those atoms.", "Electrons between the atoms, as in an electride, count as an atom's unless the density has a maximum there."], "values": {"mean_charges_e": {"Sc": 1.7, "Zr": 1.91, "C": -2.2, "S": -1.41}, "mean_basin_volumes_Å3": {"Sc": 9.9, "Zr": 12.5, "C": 16.7, "S": 22.5}}, "structure": {"cell": {"a": 3.432, "c": 12.069}, "sites": [["Sc", "2b", "1/3", "2/3", 0], ["Zr", "2b", "1/3", "2/3", 0.2964], ["C", "2a", 0, 0, 0.3965], ["S", "2b", "1/3", "2/3", 0.6477]], "relaxed_in": "r²SCAN", "starting_structure": "a calculated one from the Open Quantum Materials Database"}, "ground_state": {"method": "r²SCAN", "program": "our DFT code", "energy_above_hull_meV_per_atom": 33, "magnetic_order": "none"}, "run_times": {"this_property": ["Our DFT code, r²SCAN single point with Bader charges (8 atoms, 784 k-points): 18 s on 4 vCPUs (Intel Xeon)."]}}